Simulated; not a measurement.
{"film": "amorphous InGaZnO₄ of low density (5.53 g/cm³)", "defect": "one added H", "method": "Plane-wave PAW DFT in VASP 6.6.1, with the potentials In_d, Ga_d_GW, Zn, O and H, at 450 eV, in a periodic amorphous cell of about 72 metal atoms, made self-consistent at the one k-point (¼, ¼, ¼). Each run begins with a rough one in PBEsol, which in a charged cell gives a BRMIX warning, as it starts from neutral atoms. Every run is a single point at a structure that r²SCAN relaxed in our DFT code, in a cell that a learned potential had quenched. A defect's structure is a minimum from a search about one site. It needn't be the lowest there, nor its charge the stable one. The cell has one defect for about 100 O, and a uniform background cancels any charge. Its O are matched to the perfect film's by the least movement, which also names any vacant site, and a distance from the defect is from the nearest of that site and its H. r²SCAN and LAK are meta-GGAs, and HSE06 is a screened hybrid. A shift is a core electron's binding energy, as XPS sees it, less its element's mean in the perfect cell. An initial-state shift has no hole, and is that of the depth of r²SCAN's 1s level, for the metals too. A shift with the hole comes from the cost in total energy of taking an electron from one atom's O 1s, In 3d, Ga 2p or Zn 2p shell and out of the cell, while the valence electrons relax, without spin, and the atoms and the other core electrons are held. That cost less the 1s level's depth is set against its mean over eight O, or two atoms of that metal, drawn at random from the perfect cell, and the difference is added to the initial-state shift. A defect's cell is aligned with the perfect one on the levels of the half of the atoms that lie furthest from the defect. The atoms described are any hydroxyl's O, the nearest metal to any H on metal and, where electrons are trapped, the nearby metal or pair of metals whose spheres gain most s electrons in r²SCAN. Beside an H, those must also match the metals that hold the electrons in our DFT code. If that leaves no O or no metal, the most changed one is added, which is that within 4 Å whose 1s level the defect moves most, up or down. In, Ga and Zn count as bonded to O within 2.65, 2.35 and 2.5 Å, and to H within 2.45, 2.2 and 2.25, and H to O within 1.3.", "film's_making": "The film is modelled by 8 cubic, periodic and stoichiometric cells of 168 atoms, with no surface and no hydrogen of their own. A learned potential cooled each from a melt, at 10 K/ps from 1,900 to 700 K, in a swollen box that it then released, which left it less dense, with wider voids. r²SCAN relaxed the cells to zero pressure, though a cube keeps a shear stress of about 1 GPa, and aged them: it put a vacancy (neutral, and +2) or a proton at each O, or a hydride beside each metal atom, relaxed, undid that and relaxed again, and kept any form that was over 0.04 eV lower with no O–O or metal–metal bond. A wider search can still find lower ones. A sputtered or ALD film isn't made so, and its structure may differ.", "known_errors": "An initial-state shift can have the wrong sign beside a defect: in our first 450 or so defects, r²SCAN's hole added 0.4 to 1.0 eV at a hydroxyl, and took 0.3 to 1.0 eV from a metal with trapped electrons, 0.2 ± 0.1 from a hydride's metal and 0.1 ± 0.2 from an O beside a vacancy. Beside a charged defect that was alone, with no free carriers, the shifts would be roughly 0.2 eV higher for each positive charge and lower for each negative one, which can be 100% of them, and that isn't added. The few drawn atoms leave the zero of the shifts with a hole unsure by about 0.04 eV, or 8% of a shift of 0.5 eV. In five defects' cells, a cutoff of 600 eV or four k-points moved r²SCAN's shifts by at most 0.01 eV, or 2% of their mean size. Between gases, such shifts were within about 5% of those of PySCF with all electrons, though each metal had only two or three gases. No larger cell was tried, and no second code has repeated a film.", "lab_check": "Against hydroxyls' measured O 1s shifts in eight crystalline hydroxides and oxyhydroxides, r²SCAN's were 14% (0.16 eV) off on average, mostly too small, which passes our bar of 25%. LAK's and HSE06's were 12% off. In amorphous InGaZnO₄, ZnGa₂O₄ and ZnAl₂O₄, seven separations of O 1s from a metal's line, less the same in that metal's own oxide, were 92% (0.23 eV) off in r²SCAN, which misses that bar, though the sources themselves scatter by 0.1 to 0.3 eV. The shifts of metal–metal bonds in GaSe and InSe had the right sign and were 33% too small, but are too few for a test. No shift at a vacancy or a hydride was checked.", "series": "XPS shifts: added H atoms in amorphous InGaZnO₄ of low density (5.53 g/cm³)", "cell": {"name": "cell 1, site 111", "atoms_with_no_defect": "In24 Ga24 Zn24 O96", "side_Å": 13.11, "film's_density_g/cm³": 5.53}, "charge": "−1", "hydrogen_is": "a hydroxyl", "atoms_within_4_Å_of_the_defect_or_described_below,_by_their_numbers_in_this_cell,_xyz_in_Å": "H 168: 0.00 0.00 0.00; O 123: -0.70 -0.06 0.67; Ga 29: 0.06 -0.68 2.32; Zn 55: -1.79 1.65 0.49; O 105: 1.79 -1.13 1.93; O 83: -1.48 1.86 -1.71; O 142: 1.86 0.55 -2.33; O 107: -2.21 -1.17 -1.82; In 12: -1.80 -2.53 0.27; O 137: 1.48 1.89 2.19; O 111: -0.85 -2.31 2.16; Ga 42: -1.97 0.41 -2.70; O 124: -0.76 3.36 0.38; O 101: 2.42 -2.20 -1.48; Zn 69: -0.04 3.27 -1.59; Zn 68: 3.39 0.98 -1.19; O 138: -3.63 0.89 0.32; O 115: -0.43 0.35 3.75; Zn 51: 1.84 -3.06 1.39; In 22: 3.02 0.53 2.34", "about_this_form": ["Its H is bonded as at charge +1, and metals nearby trap the two further electrons. Except in Ga-rich films with no In, such forms nearly always lie over their site's form at +1 in HSE06, even with the Fermi level at the conduction edge.", "The film doesn't go back once this defect is undone, so its changes include a lasting rearrangement."], "atoms": [{"line": "O 1s of atom 123", "is": "a hydroxyl's O", "neighbours_(and_how_many_O_each_metal_has)": "Ga at 1.93 Å (4 O), Zn at 2.03 Å (5 O); H at 0.968 Å", "from_the_defect_Å": 0.97, "in_the_perfect_film": "Ga at 1.85 Å (4 O), Zn at 1.94 Å (5 O), In at 2.13 Å (6 O)", "moved_from_there_Å": 0.21, "initial-state_shift_in_r²SCAN_eV": 1.13, "of_which_the_change_from_the_perfect_film_eV": 1.62, "shift_with_the_hole_eV": {"r²SCAN": 2.11, "LAK": 2.26, "HSE06": 2.13}}, {"line": "In 3d of atom 12", "is": "a metal with a share of the trapped electrons", "neighbours": "O at 2.13, 2.14 and 2.53 Å; nearest metal Ga at 2.77 Å", "from_the_defect_Å": 3.12, "in_the_perfect_film": "O at 2.11, 2.13, 2.14, 2.24, 2.28 and 2.32 Å; nearest metal Ga at 3.02 Å", "moved_from_there_Å": 0.62, "s_electrons_gained_in_r²SCAN": 0.22, "initial-state_shift_in_r²SCAN_eV": 0.48, "of_which_the_change_from_the_perfect_film_eV": 0.53, "shift_with_the_hole_eV": {"r²SCAN": -0.14, "LAK": -0.11, "HSE06": -0.21}}], "other_atoms_within_4_Å": {"columns": "the atom (and its neighbours), its distance from the defect in Å, its initial-state shift in r²SCAN, and the change in that from the perfect film, in eV", "rows": ["Ga 29 (4 O) 2.42 0.28 0.35", "Zn 55 (5 O) 2.48 -0.13 0.32", "O 105 (InGaZn, was In2GaZn) 2.86 0.02 -0.31", "O 83 (InGaZn2) 2.93 -0.26 0.11", "O 142 (In2Zn) 3.03 -0.34 0.40", "O 107 (InGaZn2) 3.10 0.09 -0.41", "O 137 (In3) 3.25 -0.65 -0.13", "O 111 (InGa2) 3.27 0.30 0.74", "Ga 42 (4 O) 3.37 0.03 0.00", "O 124 (In2Zn2) 3.46 -0.16 0.20", "O 101 (InGaZn) 3.59 -0.21 0.21", "Zn 69 (5 O) 3.64 -0.18 0.01", "Zn 68 (4 O, was 5 O) 3.72 0.21 0.38", "O 138 (GaZn3) 3.75 0.07 -0.08", "O 115 (InGa2) 3.79 0.08 0.01", "Zn 51 (4 O) 3.83 -0.19 -0.11", "In 22 (5 O) 3.86 -0.45 -0.24"]}, "initial-state_shifts_in_r²SCAN_of_the_cell's_95_O_other_than_a_hydroxyl's": {"mean_change_from_the_perfect_film_of_the_10_within_4_Å_eV": 0.07, "greatest_eV": {"here": 0.92, "at_the_same_sites_in_the_perfect_film": 1.17}, "number_over_+0.8_eV": {"here": 2, "at_the_same_sites_in_the_perfect_film": 2}}, "rough_addition_to_the_shifts_beside_the_defect_if_it_were_alone,_with_no_background_or_free_carriers,_as_a_point_charge_in_the_film's_calculated_static_permittivity_eV": -0.24, "mean_seconds_for_one_hole_on_16_vCPUs,_with_the_last_two_starting_from_r²SCAN's_orbitals": {"the start in PBEsol": 196, "r²SCAN": 332, "LAK": 402, "HSE06": 2201}, "run_times": ["r²SCAN ground state, with core levels and field gradients, in VASP, 2 runs (168 to 169 atoms): 723 to 1,008 s each on 16 vCPUs (AMD EPYC, Intel Xeon).", "single points with a core hole in r²SCAN, then LAK, then HSE06, in VASP, 2 runs (169 atoms): 2,585 to 3,682 s each on 16 vCPUs (AMD EPYC, Intel Xeon).", "LAK ground state, with core levels and field gradients, in VASP (169 atoms): 758 s on 16 vCPUs (Intel Xeon).", "HSE06 ground state, with core levels and field gradients, in VASP (169 atoms): 3,241 s on 16 vCPUs (AMD EPYC)."]}